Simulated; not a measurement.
{"formula": "InGa3O6", "space_group": "P-1", "property": "point defect", "of": {"defect": "Mg on Ga's site", "site": ["Ga", "2i", 0.4222, 0.6883, 0.8169]}, "method": {"name": "HSE06 supercell at one k-point, with the atoms held where r²SCAN left them after a search in PBEsol, and corrected for its size", "program": "VASP 6.6.1, with our DFT code for the band gap and the permittivities, and pydefect 0.10.1 for the correction", "known_error": "Only two deep acceptors' levels were checked, which were 0.06 and 0.13 eV deeper than measured; it binds localised holes less deeply than our study in r²SCAN, by up to 2 eV in the widest gaps."}, "notes": ["Charges from +1 to −1 were calculated, in a supercell of 80 atoms whose images lie 9.7 Å apart. There, at one mean-value k-point, away from Γ, VASP relaxed nine defect structures with PBEsol, and then, with r²SCAN, the best at each charge that the defect held. A relaxation stops, often at its first step in the second functional, once it is predicted to gain under 4 meV more in the first or 8 meV in the second, and that gain is counted. One that runs out of steps may have up to 50 meV left. The size correction (after Kumagai and Oba) uses a static permittivity of 9.4 to 12.1 by axis. Of three sites it is on the one that is lowest at a charge of −1, by 0.23 and 0.27 eV in PBEsol. Its other charges were started only there, and on another site its levels may differ.", "This Mg has no valence electron left to give once the defect's charge is −1, so at +1 the further holes are on the host's atoms, some of which may have formed a new bond. Only the nearest neighbours are listed, so longer bonds may be left out.", "The remaining notes are on the crystal's structure and ground state.", "The gap in r²SCAN is typically 20 to 30% too narrow, by our tests."], "caution": "Some of these results are doubtful; see the notes after them.", "structure": {"cell": {"a": 6.289, "b": 6.498, "c": 6.677, "alpha": 72, "beta": 61.95, "gamma": 75.79}, "sites": [["In", "2i", 0.0768, 0.3118, 0.195], ["Ga", "2i", 0.1081, 0.1729, 0.7089], ["Ga", "2i", 0.4052, 0.8117, 0.2941], ["Ga", "2i", 0.4222, 0.6883, 0.8169], ["O", "2i", 0.0628, 0.6664, 0.0614], ["O", "2i", 0.1295, 0.9665, 0.2635], ["O", "2i", 0.2392, 0.3233, 0.4042], ["O", "2i", 0.3013, 0.6778, 0.6035], ["O", "2i", 0.3683, 0.0101, 0.7688], ["O", "2i", 0.4555, 0.3527, 0.9321]], "relaxed_in": "r²SCAN", "starting_structure": "an ordered model of a disordered alloy, made by putting other elements into a structure from the Materials Project or the Crystallography Open Database and relaxing it with the learned potential PET-OMat"}, "values": {"host_band_gap_eV": 3.76, "stable_charges": [1, 0, -1], "transition_levels": [{"charges": "+1/0", "above_valence_band_eV": 0.6, "below_conduction_band_eV": 3.16}, {"charges": "0/-1", "above_valence_band_eV": 0.84, "below_conduction_band_eV": 2.92}]}, "ground_state": {"method": "r²SCAN", "program": "our DFT code", "energy_above_hull_meV_per_atom": 12, "magnetic_order": "none"}, "notes_on_the_results": {"notes": ["VASP then ran HSE06 on four of the defect's structures and on the perfect cell, with the atoms held. Those are the states that were stable in r²SCAN or might become so, and the hybrid hasn't tested any other charge. The valence-band top is the perfect cell's highest level, moved by r²SCAN's step from its k-point to the true top, and the gap of 3.8 eV is HSE06's by our DFT code.", "As the Fermi level rises through the gap, the defect's charge goes from +1 to 0, then −1. (+1/0) lies 0.60 eV above the valence-band top and 3.16 eV below the conduction-band bottom. (0/−1) lies 0.84 eV above the valence-band top and 2.92 eV below the conduction-band bottom.", "Counting from the valence-band top, the study from r²SCAN's energies, in the same gap, has (+1/0) unsettled at 0.01 eV; (0/−1) at 1.30 eV. That study's energy at a charge of 0 isn't plain r²SCAN's, whose self-interaction tends to spread a carrier. The trapped hole's energy is taken from its orbital, as calculated in the same structure without that carrier.", "At a charge of −1, it has 6 O at 2.00 to 2.15 Å, where Ga had 6 O at 1.93 to 2.08 Å. At a charge of 0, with one unpaired electron and 79% of the atoms' spin on one O, it has 6 O at 2.01 to 2.13 Å, where Ga had 6 O at 1.93 to 2.08 Å. At a charge of +1, it has 6 O at 1.99 to 2.16 Å, where Ga had 6 O at 1.93 to 2.08 Å, and lies 0.3 Å off the site, and 2 O atoms have moved 0.7 Å off their sites.", "At a charge of +1, HSE06 leaves a force of 1.2 eV/Å, net of any in the perfect cell, on an atom, so that state might gain up to some tenths of an eV by relaxing. With self-interaction taken out, the study in r²SCAN traps a hole 1.30 eV from the valence-band top, at a charge of 0. Methods can differ by half an eV or more on such a carrier, even on one structure.", "In the study in r²SCAN, the last hole at a charge of +1 is bound hardly more deeply, if at all, than one that traps itself in the perfect crystal, which gains 0.55 eV with its self-interaction avoided. So it may belong or pass to the host, and that charge may not be stable. HSE06 often makes so wide a gap too narrow, by a few tenths of an eV or, in the widest, by over 2 eV, so levels may lie further from one edge or both than is given, and one just inside the true gap may be missed."]}, "run_times": {"this_property": ["Our DFT code, r²SCAN single point (20 atoms, 48 k-points): 10 s on 4 vCPUs (AMD EPYC).", "Our DFT code, HSE06 single point with band energies (20 atoms, 48 k-points, bands at 3 k-points): 2.9 min on 16 vCPUs (AMD EPYC).", "Our DFT code, r²SCAN single point with band energies (20 atoms, 100 k-points, bands at 4 k-points): 9 s on 16 vCPUs (AMD EPYC).", "Our DFT code, r²SCAN DFPT Γ-point phonons, permittivity and Born charges with their ground state (20 atoms, 80 k-points, 80-point k-mesh for the density and further k-points of its own for the field's response): 2.5 min on 16 vCPUs (AMD EPYC).", "pydefect, finite-size charge corrections, 19 runs: 2 to 4 s each on 4 vCPUs, summing to 50 s.", "Its runs, timed or not, include those on the perfect crystal, and the semilocal search for the defect's structures."]}}